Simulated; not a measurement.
{"formula": "Bi12Ti0.667Sn0.333O20", "space_group": "I23", "property": "random alloy", "of": {"alloy": "Bi12Ti1-xSnxO20", "x": 0.333}, "method": {"name": "r²SCAN on a special quasirandom cell of 99 atoms, at 0 K and without the entropy of mixing; the gap is HSE06's without spin–orbit coupling, from that cell's highest filled level to its lowest empty one", "program": "The DFT code, and icet 4.0 for the arrangement", "known_error": "In our tests on 25 oxides of early transition metals to which it gave 2 to 4 eV, HSE06 missed the measured gap, mostly an edge of absorption, by 0.4 eV on average, and was usually too wide."}, "notes": ["The gap is that of one small arrangement, whose outermost levels may lie on a few atoms, so it can differ in a larger cell.", "In our tests two codes' mixing energies differed by up to 1.3 meV per atom, which here would be 0.19 eV in the interaction parameter.", "Neither end member was found to have moments, and the cell was calculated without spin.", "Spin–orbit coupling is left out, which may narrow the gap.", "The cell holds a single Sn atom, so it shows an isolated impurity and no clusters.", "The distances are means over each shared site's 4 nearest atoms."], "structure": {"cell": {"a": 10.23}, "sites": [["Bi", "24f", 0.0156, 0.1768, 0.3191], [{"Ti": 0.667, "Sn": 0.333}, "2a", 0, 0, 0], ["O", "8c", 0.1915, 0.1915, 0.1915], ["O", "8c", 0.3943, 0.3943, 0.3943], ["O", "24f", 0.0124, 0.3665, 0.7471]], "relaxed_in": "r²SCAN", "starting_structure": "one between the relaxed Bi12TiO20 and Bi12SnO20, both begun in the structure of Bi12TiO20, which is a calculated one from the Materials Project"}, "values": {"band_gap_eV": 3.52, "mixing_energy_meV_per_atom": 0.0, "interaction_parameter_eV_per_shared_site": 0.003, "formation_energy_eV_per_atom": -1.432, "density_g_per_cm3": 8.99, "volume_Å3_per_atom": 16.22, "volume_above_vegards_law_percent": 0.0, "mean_nearest_neighbour_distances_Å": {"Ti–O": 1.83, "Sn–O": 1.96}}, "ground_state": {"method": "r²SCAN", "program": "dft", "energy_above_hull_meV_per_atom": 5}, "notes_on_the_results": {"notes": ["Among measured and predicted phases the hull is of Bi12TiO20 (I23), Bi2O3 (P2_1/c) and Bi2Sn2O7 (Cc), and lies 5 meV per atom below the end members in this structure, from which the mixing energy is taken.", "The structure is the supercell's average, in Bi12TiO20's symmetry, and the atoms lie up to 0.09 Å from its sites. A learned potential took the relaxation's first steps, and DFT finished it.", "The formation energy is relative to rhombohedral Bi, ω-Ti (lower in r²SCAN than its usual form), grey Sn and O₂ molecules."]}, "run_times": {"this_property": ["The learned potential PET-MAD, first guess at the structure, which DFT may not use, 2 runs (33 atoms): 13 to 14 s each on 4 vCPUs (AMD EPYC).", "r²SCAN single point, 2 runs (33 atoms, 3×3×3 k-mesh): 11 s and 33 s (spin-polarised) on 4 vCPUs (AMD EPYC).", "r²SCAN relaxation, 2 runs (33 atoms): 12 s (3×3×3 k-mesh, 6 steps) and 15 s (5×5×5 k-mesh, 2 steps) on 16 vCPUs (AMD EPYC).", "r²SCAN single point with band energies, 3 runs (33 atoms, 3×3×3 k-mesh): from 15 s (bands at 19 k-points) to 35 s (bands at 25 k-points) on 16 vCPUs, summing to 72 s.", "r²SCAN+SOC single point with band energies (33 atoms, 3×3×3 k-mesh, bands at 10 k-points): 75 s on 16 vCPUs (Intel Xeon).", "r²SCAN single point (33 atoms, 3×3×3 k-mesh, spin-polarised): 88 s on 4 vCPUs (Intel Xeon).", "r²SCAN single point (99 atoms, 36 k-points): 5.1 min on 16 vCPUs (Intel Xeon).", "r²SCAN relaxation, 3 runs: from 26 s (33 atoms, 3×3×3 k-mesh, 6 steps) to 2.1 min (99 atoms, 9 k-points, 4 steps) on 16 vCPUs (Intel Xeon), summing to 3.1 min.", "r²SCAN single point with band energies, 5 runs: from 27 s (33 atoms, 3×3×3 k-mesh, bands at 23 k-points) to 9.4 min (99 atoms, 9 k-points, bands at 53 k-points) on 16 vCPUs (Intel Xeon), summing to 19 min.", "The learned potential PET-MAD, relaxations of the shaken end members, with the choice of their supercell (99 atoms): 92 s on 4 vCPUs (AMD EPYC).", "icet and the learned potential PET-MAD, search for a special quasirandom structure, and its relaxation to start DFT from (99 atoms): 61 s on 4 vCPUs (AMD EPYC).", "HSE06 single point with band energies (99 atoms, 4 k-points, bands at 2 k-points): 4.5 min on 32 vCPUs (Intel Xeon).", "Together these used 11 vCPU-hours.", "Of these, the runs added for a random alloy's supercell (methods run: a learned potential, r²SCAN, HSE06) used 10 vCPU-hours.", "A calculation may also rest on runs that weren't added for it.", "Its runs, timed or not, include those on its pure end members."]}}